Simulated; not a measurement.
{"formula": "CeNi2Al3", "space_group": "P6/mmm", "property": "relaxed structure and ground state", "method": {"name": "r²SCAN+rVV10", "program": "dft", "in_general": "The crystal is relaxed with density functional theory in a plane-wave PAW code, using r²SCAN+rVV10, with spin. That is r²SCAN, a meta-GGA functional, with the nonlocal rVV10 term for dispersion forces. DFT starts from a learned potential's guess (PET-MAD or PET-OMat) where that lies near the starting structure, and from the starting structure too where the guess goes far. A few collinear magnetic orders are tried wherever a moment survives, and the relaxation keeps the starting symmetry unless such an order lowers it. All this is at 0 K, for perfectly ordered crystals, without zero-point energy, spin–orbit coupling or a Hubbard U."}, "notes": ["r²SCAN leaves the 4f electron of trivalent Ce at the Fermi level, which can make an insulator a metal. A partly filled 4f shell has several states in r²SCAN, and a calculation can end in one that is up to 0.1 eV per atom above the lowest."], "values": {"volume_Å3_per_atom": 15.93, "density_g_per_cm3": 5.88, "formation_energy_eV_per_atom": -0.598, "cohesive_energy_eV_per_atom": 4.83, "band_gap_eV": 0.0, "magnetic_order": "antiferromagnetic", "net_spin_moment_μB_per_formula_unit": 0.0, "largest_atomic_spin_moment_μB": 0.54}, "structure": {"cell": {"a": 5.247, "c": 4.01}, "sites": [["Ce", "1a", 0, 0, 0], ["Ni", "2c", "1/3", "2/3", 0], ["Al", "3g", 0.5, 0, 0.5]], "relaxed_in": "r²SCAN+rVV10", "starting_structure": "a calculated one from the Materials Project", "before_relaxation": {"space_group": "P6/mmm", "cell": {"a": 5.25, "c": 4.016}, "sites": [["Ce", "1a", 0, 0, 0], ["Ni", "2c", "1/3", "2/3", 0], ["Al", "3g", 0.5, 0, 0.5]]}}, "notes_on_the_results": {"notes": ["Relaxed CeNi₂Al₃: space group P6/mmm, 6 atoms in the primitive cell, 15.93 Å³ per atom, 5.88 g/cm³", "Neighbours: Ce has 6 Ni at 3.03 Å and 12 Al at 3.30 Å. Ni has 6 Al at 2.51 Å, 3 Ce at 3.03 Å and 3 Ni at 3.03 Å. Al has 4 Ni at 2.51 Å, 4 Al at 2.62 Å and 4 Ce at 3.30 Å [icosahedron].", "Formation energy: −0.598 eV per atom, from fcc Ce (space group Fm-3m), ferromagnetic fcc Ni (space group Fm-3m) and fcc Al (space group Fm-3m).", "Magnetism: antiferromagnetic, with no net moment. Spins are parallel out to 4.01 Å, and opposed in 2/3 of the Ce–Ce pairs at 5.25 Å and in 2/3 at 6.60 Å. The spins form alternating (100) layers, 4.5 Å apart. The moments within atomic spheres, whose radii are about 0.4 of each atom's shortest bond and so grow with it, are Ce ±0.54 μB.", "This is the lowest state found from five collinear starts. On the structure relaxed from parallel spins, rougher runs with fewer k-points give the states these energies in meV per Ce, by the share of Ce–Ce pairs that are opposed: this order (none at 4.01 Å and 2/3 at 5.25 Å), −15.2; all at 4.01 Å and 2/3 at 5.25 Å, −3.1; parallel, 0; all at 4.01 Å and none at 5.25 Å (0.4 μB on Ce), +1.1. With the full k-points, and relaxed only where that promised a gain, this state lies 12.8 meV per Ce below parallel spins. Relaxing this order promised next to no gain, so its structure is the one to which the parallel start relaxed. The list leaves out the state without moments, which lies at +3.2.", "Band gap (r²SCAN+rVV10): none, so it is a metal. The density of states at the Fermi level, averaged over about 0.1 eV, is 0.66 per eV per atom."]}, "run_times": {"this_calculation": ["r²SCAN+rVV10 single point, 8 runs: from 6 s (6 atoms, 441 k-points, light settings) to 54 s (6 atoms, 1,200 k-points, spin-polarised) on 4 vCPUs (AMD EPYC), summing to 3.1 min.", "r²SCAN+rVV10 single point, 3 runs (12 atoms, spin-polarised): from 29 s (216 k-points, light settings) to 2.2 min (600 k-points) on 16 vCPUs (AMD EPYC), summing to 3.2 min.", "r²SCAN+rVV10 relaxation (6 atoms, 441 k-points, spin-polarised, 4 steps): 34 s on 16 vCPUs (AMD EPYC).", "r²SCAN+rVV10 single point with band energies (12 atoms, 600 k-points, bands at 225 k-points, spin-polarised): 70 s on 16 vCPUs (AMD EPYC).", "Together these used 91 vCPU-minutes."]}}